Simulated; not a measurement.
{"formula": "KLiP2O6", "space_group": "C2/c", "property": "band gap", "method": {"name": "HSE06, without phonons or spin–orbit coupling, but for the values that name the coupling", "program": "dft"}, "values": {"band_gap_eV": 7.31, "gap_type": "direct", "valence_top_at": "Γ", "conduction_bottom_at": "Γ", "least_direct_gap_eV": 7.31, "band_gap_with_spin_orbit_eV": 7.31}, "structure": {"cell": {"a": 13.705, "b": 13.814, "c": 11.844, "beta": 90.34}, "sites": [["K", "8f", 0.1272, 0.1254, 0.4707], ["K", "8f", 0.1539, 0.3764, 0.0428], ["Li", "8f", 0.0688, 0.1868, 0.9338], ["Li", "8f", 0.1929, 0.4202, 0.3725], ["P", "4e", 0, 0.4788, 0.25], ["P", "4e", 0, 0.9639, 0.25], ["P", "8f", 0.0799, 0.3692, 0.5992], ["P", "8f", 0.1499, 0.0967, 0.1639], ["P", "8f", 0.2082, 0.2595, 0.7496], ["O", "8f", 0.0021, 0.0877, 0.6403], ["O", "8f", 0.0032, 0.4497, 0.6421], ["O", "8f", 0.0208, 0.2936, 0.5415], ["O", "8f", 0.0812, 0.1501, 0.0892], ["O", "8f", 0.0914, 0.0367, 0.2587], ["O", "8f", 0.0941, 0.426, 0.2586], ["O", "8f", 0.1194, 0.3308, 0.7193], ["O", "8f", 0.1605, 0.4167, 0.5359], ["O", "8f", 0.1918, 0.2277, 0.8684], ["O", "8f", 0.1985, 0.1701, 0.2543], ["O", "8f", 0.2259, 0.0347, 0.1115], ["O", "8f", 0.2227, 0.1887, 0.6571]], "relaxed_in": "r²SCAN", "starting_structure": "a measured one from the Crystallography Open Database"}, "ground_state": {"method": "r²SCAN", "program": "dft", "energy_above_hull_meV_per_atom": 0, "band_gap_eV": 6.17, "magnetic_order": "none"}, "notes_on_the_results": {"notes": ["Spin–orbit coupling doesn't change the gap in r²SCAN on this structure, and so is taken not to change HSE06's."], "on_the_method": {"known_error": "In our tests on 19 crystals other than halides to which it gave over 6 eV, HSE06 missed the measured gap, mostly an edge of absorption, by 0.65 eV on average, and was usually too narrow."}}, "run_times": {"this_property": ["HSE06 single point with band energies (80 atoms, 4 k-points, bands at 3 k-points): 35 s on 32 vCPUs (AMD EPYC).", "r²SCAN+SOC single point with band energies (80 atoms, 8 k-points, with a search for the band edges over many further k-points): 94 s on 16 vCPUs (AMD EPYC).", "Together these used 44 vCPU-minutes.", "Of these, the runs added for a study of the band edges with spin–orbit coupling (methods run: r²SCAN+SOC) used 25 vCPU-minutes.", "A calculation may also rest on runs that weren't added for it."]}}